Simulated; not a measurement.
{"reaction": "GaMe3 → GaMe2 + Me", "what": "Loss of Me from trimethylgallium (TMGa) as a radical, in the gas", "ligands": {"Me": "methyl"}, "about": "Each species is calculated as one uncharged molecule in vacuum, in its lowest form found, whatever its form in a real solid, liquid or vapour. Molecules are chosen to fill series, and some have never been made.", "series": ["Loss of Me from MMe3 as a radical, in the gas", "Loss of X from GaMe2X as a radical, in the gas", "Loss of X from GaX3 as a radical, in the gas", "Loss of Me from GaMe2Z as a radical, in the gas", "Loss of Me from GaMeZ2 as a radical, in the gas", "Loss of Me from GaMeₙ(OH)₃₋ₙ as a radical, in the gas", "Loss of Me from GaMeₙF₃₋ₙ as a radical, in the gas", "Loss of Me from GaMeₙ(OMe)₃₋ₙ as a radical, in the gas", "Loss of Me from GaMeₙ(NH2)₃₋ₙ as a radical, in the gas", "Loss of Me from GaMeₙ(NMe2)₃₋ₙ as a radical, in the gas", "Loss of Me from GaMeₙCl₃₋ₙ as a radical, in the gas", "Loss of Me from GaMeₙH₃₋ₙ as a radical, in the gas", "Loss of Me from GaMeₙ as a radical, in the gas"], "method": {"program": "The DFT code, in Gaussian basis sets, with all electrons and scalar relativity (X2C).", "structures": "Shapes, conformers and spins were searched with the learned potential OrbMol-v2. The lowest few of each spin were then relaxed in PBE0-D3(BJ), which also gave the harmonic vibrations. That used x2c-TZVPPall on C and H, and the energies' basis on other atoms.", "energies": "Single points on those structures, each with a search for lower electronic states, in x2c-TZVPPall (quadruple zeta from K on) with added diffuse functions, and with no counterpoise correction. Open shells are unrestricted, and so is a singlet where that lowers it. Each species has the spin that is lowest in ωB97M-V, which is the main method. ωB97M(2) is a double hybrid.", "CCSD(T)": "On restricted Hartree–Fock orbitals, in x2c-TZVPPall, plus MP2's change on going to x2c-QZVPPall with added diffuse functions. Hf to Hg instead have cc-pwCVTZ-PP and cc-pwCVQZ-PP, with core potentials. The valence is correlated, with any shells just under it, and the rest is frozen. It isn't extrapolated to a complete basis.", "thermal_terms": "An ideal gas at 1 bar, of rigid rotors with PBE0-D3(BJ)'s unscaled harmonic vibrations. The entropy of modes under about 100 cm⁻¹ is damped by Grimme's formula. Only one conformer counts, so entropies and free energies of floppy molecules are rough. All the methods share these terms, and the spin–orbit shift.", "charges_and_bond_orders": "Intrinsic charges and spin populations come from the DFT code's own form of intrinsic atomic orbitals, and bond orders are Wiberg–Mayer indices in similar orbitals.", "spin_orbit_coupling": "Only degenerate radicals' first-order lowering is counted, from their PBE0 orbitals, or for a free atom from the DFT code's built-in PBE atom."}, "check_against_measurements": "This reaction counts as unchecked, as the check had too few cases like it. On 36 measured main-group bond enthalpies (nearly all to H, halogens or alkyls, and none of them to Ga or In), ωB97M-V is off by a mean of 10 kJ/mol (3.1%), and passes the marks that were set beforehand.", "check_of_the_search": "Of 139 random reactions that were searched again, with 2.5 times the effort and other random starts, 0 of 263 species and 2 of 32 saddles came out over 4 kJ/mol lower. The largest fall in a barrier was 41 kJ/mol (13%). The reaction enthalpies moved by a mean of 0.1 kJ/mol (0.04%). That leaves out 1 whose repeat hadn't ended.", "products_less_reactants": {"enthalpy_at_298_K_kJ_per_mol": {"ωB97M-V": 317.3, "PBE0-D3(BJ)": 307.4, "r²SCAN-D4": 292.7, "ωB97M(2)": 321.5, "CCSD(T)": 319.2}, "agreement": "The 5 values agree on its sign. They span 29 kJ/mol, or 9% of ωB97M-V's.", "its_parts_kJ_per_mol": {"ωB97M-V electronic energy": 331.2, "spin–orbit shift": 0.0, "PBE0-D3(BJ) zero-point energy": -17.8, "heating to 298 K": 3.9}, "PBE0-D3(BJ)_entropy_at_298_K_J_per_mol_K": 155, "ωB97M-V_Gibbs_energy_at_1_bar_kJ_per_mol": {"298 K": 271, "500 K": 239, "700 K": 206}, "D3(BJ)_dispersion's_part_of_PBE0's_value_kJ_per_mol": 4.7}, "the_broken_bond_in_PBE0-D3(BJ)": {"ligand": "Me", "distances_Å": {"Ga–C": 1.965}, "bond_order": 0.87, "relaxed_force_constant_N_per_m": 226, "ligand's_intrinsic_charge_e": -0.32, "ligand's_Bader_charge_e": -0.44, "electronic_energy_to_part_the_unrelaxed_fragments_kJ_per_mol": 359, "their_relaxation_afterwards_kJ_per_mol": {"the rest": -2, "the ligand": -36}}, "ceilings_on_the_rate": {"method": "A rough ceiling, as no path was searched: the equilibrium constant, times the rate at which the two products would rejoin if every collision of hard spheres 5 Å across did so, and at most kT/h. A barrier to rejoining, a change of spin or the need to line up makes the real rate lower, perhaps by powers of ten. It's the forward rate alone, in the high-pressure limit, so a small molecule at a reactor's pressure can be far slower, and a surface far faster. The rates aren't checked against measurements, and an error of 10 kJ/mol changes one 8-fold at 300 °C. The methods share their entropies, whose error can be tenfold too, and isn't in the spread.", "200 °C": {"log10_of_the_rate_per_s": {"ωB97M-V": -16.8, "PBE0-D3(BJ)": -15.7, "r²SCAN-D4": -14.1, "ωB97M(2)": -17.3, "CCSD(T)": -17.0}, "spread_across_methods_in_powers_of_ten": 3.2, "in_ωB97M-V": {"set_by": "the products' parting", "ΔH_kJ_per_mol": 317, "log10_of_the_prefactor_of_exp(−ΔH/RT)_per_s": 18.2}}, "300 °C": {"log10_of_the_rate_per_s": {"ωB97M-V": -10.7, "PBE0-D3(BJ)": -9.8, "r²SCAN-D4": -8.4, "ωB97M(2)": -11.1, "CCSD(T)": -10.8}, "spread_across_methods_in_powers_of_ten": 2.6, "in_ωB97M-V": {"set_by": "the products' parting", "ΔH_kJ_per_mol": 317, "log10_of_the_prefactor_of_exp(−ΔH/RT)_per_s": 18.2}}, "400 °C": {"log10_of_the_rate_per_s": {"ωB97M-V": -6.4, "PBE0-D3(BJ)": -5.6, "r²SCAN-D4": -4.5, "ωB97M(2)": -6.7, "CCSD(T)": -6.5}, "spread_across_methods_in_powers_of_ten": 2.2, "in_ωB97M-V": {"set_by": "the products' parting", "ΔH_kJ_per_mol": 316, "log10_of_the_prefactor_of_exp(−ΔH/RT)_per_s": 18.2}}}, "species": [{"species": "GaMe3", "name": "trimethylgallium (TMGa)", "formula": "C3H9Ga", "spin": "singlet", "starts_relaxed": {"by the learned potential": 16, "by DFT, until clearly higher": 1}, "in_PBE0-D3(BJ)": {"bonds_to_the_centre": [{"ligand": "Me", "count": 3, "distances_Å": {"Ga–C": 1.963}, "bond_order": 0.87, "relaxed_force_constant_N_per_m": 228, "ligand's_intrinsic_charge_e": -0.32}], "angles_degrees": {"C–Ga–C": [119, 120, 121]}, "centre's_charge_e": {"intrinsic": 0.96, "Bader": 1.32}, "dipole_moment_D": 0.02, "highest_filled_level_eV": -7.41, "orbital_gap_eV": 6.9, "zero_point_energy_kJ_per_mol": 279.1, "entropy_at_298_K_J_per_mol_K": 363, "strongest_harmonic_infrared_bands_[cm⁻¹,km/mol]": [[578, 88], [742, 48], [769, 67], [778, 57], [1222, 43]], "atoms_Å": "Ga 0.000 0.000 0.000; C -1.648 0.258 -1.034; H -2.503 -0.160 -0.495; H -1.580 -0.283 -1.982; H -1.853 1.307 -1.251; C 1.175 1.512 0.440; H 2.030 1.514 -0.244; H 1.577 1.424 1.451; H 0.670 2.474 0.342; C 0.517 -1.806 0.576; H 0.737 -1.819 1.646; H -0.250 -2.553 0.368; H 1.435 -2.108 0.063"}}, {"species": "GaMe2", "name": "dimethylgallium", "formula": "C2H6Ga", "spin": "doublet", "⟨S²⟩_in_ωB97M-V": 0.752, "starts_relaxed": {"by the learned potential": 16, "by DFT, until clearly higher": 1}, "in_PBE0-D3(BJ)": {"bonds_to_the_centre": [{"ligand": "Me", "count": 2, "distances_Å": {"Ga–C": 1.987}, "bond_order": 0.91, "relaxed_force_constant_N_per_m": 194, "ligand's_intrinsic_charge_e": -0.29}], "angles_degrees": {"C–Ga–C": [119]}, "centre's_charge_e": {"intrinsic": 0.59, "Bader": 0.81}, "centre's_intrinsic_spin_population": 0.76, "dipole_moment_D": 0.6, "highest_filled_level_eV": -4.92, "orbital_gap_eV": 3.0, "zero_point_energy_kJ_per_mol": 183.1, "entropy_at_298_K_J_per_mol_K": 323, "strongest_harmonic_infrared_bands_[cm⁻¹,km/mol]": [[501, 15], [542, 47], [774, 46], [3034, 21], [3117, 23]], "atoms_Å": "Ga 0.000 0.000 0.000; C -1.288 1.513 0.033; H -2.284 1.221 0.361; H -0.901 2.288 0.702; H -1.352 1.936 -0.973; C 1.880 0.365 -0.533; H 2.501 -0.528 -0.547; H 2.306 1.087 0.170; H 1.880 0.819 -1.527"}}, {"species": "Me", "name": "methyl radical", "formula": "CH3", "smiles": "[CH3]", "spin": "doublet", "⟨S²⟩_in_ωB97M-V": 0.753}], "run_times": ["search over shapes, conformers and spins, with the learned potential OrbMol-v2, 3 runs (4 to 13 atoms): 14 to 27 s each on 4 vCPUs (AMD EPYC).", "PBE0-D3(BJ) relaxations and vibrations, in the DFT code, 3 runs (4 to 13 atoms): 14 to 87 s each on 4 vCPUs (AMD EPYC, Intel Xeon).", "single points in four functionals, with PBE0's charges and bond orders, in the DFT code, 3 runs (4 to 13 atoms): 15 to 61 s each on 4 vCPUs (AMD EPYC).", "CCSD(T) in a triple-zeta basis, and MP2 in a quadruple-zeta one, in the DFT code (13 atoms): 19 s on 16 vCPUs (AMD EPYC).", "CCSD(T) in a triple-zeta basis, and MP2 in a quadruple-zeta one, in the DFT code (9 atoms): 42 s on 8 vCPUs (AMD EPYC).", "CCSD(T) in a triple-zeta basis, and MP2 in a quadruple-zeta one, in the DFT code (4 atoms): 4 s on 4 vCPUs (AMD EPYC).", "PBE0-D3(BJ) single points of the two unrelaxed fragments, in the DFT code (9 atoms): 5 s on 4 vCPUs (AMD EPYC)."]}